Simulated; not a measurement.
{"formula": "TiF3", "space_group": "Cmmm", "property": "a calculation that gave no result", "of": {"calculation": "the phonons' Boltzmann equation", "settings": {"functional": "r2SCAN+U", "temperature": 300, "grain": 100}}, "method": {"name": "the phonons' Boltzmann equation, for the crystal as relaxed in r²SCAN+U (U = 1.4 eV on Ti)", "program": "dft"}, "notes": ["Those differ slightly, which adds to the error of any difference between the runs, and can by itself fail a check.", "The remaining notes are on the crystal's structure and ground state.", "In our tests on five chlorides and bromides, the gap in r²SCAN with a U was up to 1.5 eV too narrow. We have tested no fluoride, whose gap may be several eV too narrow.", "r²SCAN+U can choose the wrong magnetic order, or give one to a crystal that really has none.", "A U can give moments to a compound with one d electron that really has none, as it does the metal SrVO₃, and VO₂, whose ions really pair.", "With a U, an order of the d orbitals can distort a crystal far more than it really does."], "caution": "Some of these results are doubtful; see the notes after them.", "structure": {"cell": {"a": 5.422, "b": 5.707, "c": 3.971}, "sites": [["Ti", "2a", 0, 0, 0], ["F", "2d", 0, 0, 0.5], ["F", "4e", 0.25, 0.25, 0]], "relaxed_in": "r²SCAN+U (U = 1.4 eV on Ti)", "starting_structure": "a calculated one from the Materials Project"}, "ground_state": {"method": "r²SCAN+U", "program": "dft", "energy_above_hull_meV_per_atom": 19, "magnetic_order": "antiferromagnetic"}, "notes_on_the_results": {"notes": ["The conductivity isn't settled, since the fitted force constants miss the harmonic forces by 14.8%, where the limit is 5%. That is a failure of the fit, which in a magnet or a metal can come of the electrons changing their state as the atoms move.", "The remaining notes are on the crystal's structure and ground state.", "The crystal's relaxation began in space group Pm-3m with 4 atoms in the primitive cell, and didn't keep that symmetry.", "The crystal lies 19 meV per atom above another structure of this formula, one from the Materials Project in space group C2/c."]}, "run_times": {"this_calculation": ["Drawing of randomly displaced supercells: 1 s on 4 vCPUs (AMD EPYC).", "r²SCAN+U single point, 80 runs (spin-polarised): from 22 s (24 atoms, 18 k-points) to 4.7 min (40 atoms, 3×3×3 k-mesh) on 16 vCPUs, summing to 1.8 h.", "r²SCAN+U single point, 8 runs (24 atoms, 12 k-points, spin-polarised): 67 s to 3.2 min each on 4 vCPUs (AMD EPYC), summing to 14 min.", "r²SCAN+U single point, 6 runs (spin-polarised): from 4.4 min (32 atoms, 12 k-points) to 15 min (40 atoms, 12 k-points) on 16 vCPUs (AMD EPYC), summing to 47 min.", "PBEsol+U single point, 4 runs (8 atoms, spin-polarised): from 5 s (48 k-points, light settings) to 10 s (72 k-points) on 4 vCPUs (AMD EPYC), summing to 30 s.", "PBEsol+U search for the lowest filling of the orbitals, 2 runs (8 atoms, 3×3×3 k-mesh, spin-polarised, light settings): 2 to 14 s each on 4 vCPUs (AMD EPYC).", "PBEsol+U relaxation (8 atoms, 72 k-points, spin-polarised, 6 steps): 11 s on 4 vCPUs (AMD EPYC).", "PBEsol+U relaxation (8 atoms, 300 k-points, spin-polarised, 2 steps): 8 s on 16 vCPUs (AMD EPYC).", "PBEsol+U single point with band energies, 2 runs (8 atoms, 300 k-points, spin-polarised): 11 s (bands at 8 k-points) and 17 s (bands at 95 k-points) on 4 vCPUs (AMD EPYC).", "PBEsol+U DFPT permittivity and Born charges with their ground state (8 atoms, 5×5×5 k-mesh, 6×6×6 k-mesh for the field's response in a reduced basis, 640-point k-mesh for the sum of the electric susceptibility, spin-polarised): 74 s on 16 vCPUs (AMD EPYC).", "phono3py, harmonic phonons, after a fit of force constants to given forces (4 atoms, 3,630 q-points): 8 s on 16 vCPUs (Intel Xeon).", "Together these used 43 vCPU-hours."]}}